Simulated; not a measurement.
{"formula": "Na2BeSiO4", "space_group": "P2_1/c", "property": "point defect", "of": {"defect": "interstitial Si"}, "method": {"name": "r²SCAN supercell at one k-point, searched from several starting structures in PBEsol, corrected for its size, and set against HSE06's band edges", "program": "VASP 6.6.1, with our DFT code for the band edges and the permittivity, and pydefect 0.10.1 for the correction"}, "notes": ["Charges from +4 to −2 were calculated, in a supercell of 128 atoms whose images lie 12.1 Å apart. There, at one mean-value k-point, away from Γ, VASP relaxed 26 defect structures with PBEsol, and then, with r²SCAN, the best at each charge that the defect held. A relaxation stops, often at its first step in the second functional, once it is predicted to gain under 4 meV more in the first or 8 meV in the second, and that gain is counted. One that runs out of steps may have up to 50 meV left. The size correction (after Kumagai and Oba) uses a static permittivity of 4.8 to 7.7 by axis.", "The remaining notes are on the crystal's structure and ground state.", "The gap in r²SCAN is typically 20 to 30% too narrow, by our tests."], "structure": {"cell": {"a": 7.023, "b": 4.938, "c": 9.896, "beta": 90.03}, "sites": [["Na", "4e", 0.0015, 0.2097, 0.1102], ["Na", "4e", 0.2642, 0.6837, 0.1397], ["Be", "4e", 0.499, 0.6582, 0.412], ["Si", "4e", 0.278, 0.156, 0.3419], ["O", "4e", 0.0605, 0.2354, 0.3756], ["O", "4e", 0.3143, 0.6635, 0.8787], ["O", "4e", 0.3174, 0.207, 0.1807], ["O", "4e", 0.4385, 0.168, 0.9254]], "relaxed_in": "r²SCAN", "starting_structure": "a calculated one from the Materials Project"}, "values": {"host_band_gap_eV": 6.53, "stable_charges": [4, 2, 0, -1], "transition_levels": [{"charges": "+4/+2", "above_valence_band_eV": 1.92, "below_conduction_band_eV": 4.6}, {"charges": "+2/0", "above_valence_band_eV": 4.25, "below_conduction_band_eV": 2.28}, {"charges": "0/-1", "above_valence_band_eV": 5.03, "below_conduction_band_eV": 1.49}], "formation_energy_with_fermi_level_at_valence_band_top_eV": {"+4": -6.21, "+3": -4.12, "+2": -2.37, "+1": 2.56, "0": 6.12, "-1": 11.15, "-2": 17.68}, "formation_energy_with_fermi_level_in_mid_gap_eV": 4.15, "growth_for_these_energies": {"favours_the_defect": "most", "chemical_potentials_from_elements_at_0_K_eV": {"Si": 0.0}, "in_equilibrium_with": ["elemental Si"]}, "opposite_growth": {"chemical_potentials_from_elements_at_0_K_eV": {"Si": -8.26}, "in_equilibrium_with": ["O₂ gas at 1000 K and 1 bar", "solid BeO from the Materials Project", "solid Na₄SiO₄ from the Materials Project"], "adds_to_formation_energy_eV": 8.26}, "unpaired_electrons": {"+4": 0, "+2": 0, "0": 0, "-1": 1}, "capture_of_a_carrier": {"charge_before": 4, "captures": "electron", "zero_phonon_line_eV": 4.43, "relaxation_energy_eV": 2.44, "mean_phonon_energy_meV": 31, "huang_rhys_factor": 78.9, "classical_barrier_to_nonradiative_capture_eV": 0.41, "emission_peak_if_radiative_eV": 1.99, "emission_width_at_300_K_eV": 0.88}}, "ground_state": {"method": "r²SCAN", "program": "our DFT code", "energy_above_hull_meV_per_atom": 0, "magnetic_order": "none"}, "notes_on_the_results": {"notes": ["Aligned by the mean electrostatic potential, HSE06's valence-band top lies 0.83 eV below r²SCAN's, and its conduction-band bottom 0.20 eV above r²SCAN's, whose gap is 5.49 eV with the supercell's settings. Unless it is said below, a deep level stays put while those edges move, so its depth changes by that edge's shift.", "The level (+4/+2) takes more than one electron at once (negative U), and there the charge +3 lies 0.17 eV higher. The level (+2/0) takes more than one electron at once (negative U), and there the charge +1 lies 0.69 eV higher.", "At a charge of +2, it has 3 O at 1.82 Å, and one Na atom has moved 1.8 Å away from it. At a charge of +4, it has 5 O at 1.75 to 1.84 Å, and one Na atom has moved 2.1 Å away from it. At a charge of 0, it has 1 O at 1.59 Å, and one O atom has moved 1.4 Å away from it. At a charge of −1, with one unpaired electron and 72% of the atoms' spin on one Si and one O, it has 1 O at 1.64 Å, and one O atom has moved 1.5 Å away from it.", "At a charge of −2 it or the atoms near it can rearrange, but the best such structure that was found misses being stable by 0.01 eV where it comes nearest: it has 1 O at 1.75 Å, and one O atom has moved 2.2 Å off its site.", "At a charge of +4 the defect can capture an electron from the conduction-band bottom, which frees 4.43 eV. The atoms then move, by 5.1 amu^½ Å in mass-weighted distance, and give 2.44 eV to phonons, so the emission peaks at 1.99 eV. Of that relaxation, 0.33 eV is the correction for the cell's size, mostly for the ions' polarisation beyond it. The motion and its forces are only those within the cell. By the forces that set off that motion, the phonons' mean energy is 31 meV, and so the Huang–Rhys factor is 79. That makes the band 0.65 eV wide at half its height in the cold, and 0.88 eV at 300 K. The two states' parabolas cross 0.41 eV up, which is the classical barrier to capture without light. Any error in HSE06's gap passes into these energies. This capture is at the level (+4/+3), 2.09 eV above the valence-band top and 4.43 eV below the conduction-band bottom. That isn't among the levels above, since the state at a charge of +3 misses being stable by 0.17 eV where it comes nearest. In that state, with one unpaired electron and 51% of the atoms' spin on one Si, it has 4 O at 1.73 to 1.92 Å, and one Na atom has moved 2.0 Å away from it. Stiff modes rule the phonons' mean energy, so the Huang–Rhys factor is a lower bound. In our tests in GaN, this method's emission peaks were 0.15 to 0.9 eV too low.", "O₂ is taken as no richer than at 1000 K and 1 bar, and all else is at 0 K. With the Fermi level less than 1.55 eV above the valence-band top its energy is below zero, so it would form until it had pushed the Fermi level back.", "The size correction reaches 4.7 eV, so the energy at a charge of +4 and +3 is less sure. Each charge's spin was chosen at a k-point that splits degenerate levels, and in PBEsol unless another came close there, so a higher one may be the true one. Only its likeliest places were calculated, so a lower one may have been missed. At a charge of +4 it has pushed one Na so far that it may have taken that atom's site, and left that atom as the interstitial. The two may then cost less apart. Only the nearest neighbours are listed, so longer bonds may be left out. HSE06 often makes so wide a gap too narrow, by a few tenths of an eV or, in the widest, by over 2 eV, so levels may lie further from one edge or both than is given, and one just inside the true gap may be missed. The edges' error also passes into the formation energies of charged states, and of those with a shallow or localised carrier."], "on_the_method": {"known_error": "This sort of defect wasn't checked systematically, but donors' levels deeper than 0.1 eV were 0.4 eV from measured ones on average, and anion vacancies' 0.6 eV; formation energies were 0.5 eV off for Schottky and Frenkel pairs, nearly all in halides, and a like calculation of neutral oxygen vacancies was 0.8 eV off."}}, "run_times": {"this_property": ["Our DFT code, r²SCAN single point (32 atoms, 32 k-points): 15 s on 4 vCPUs (Intel Xeon 6975P-C).", "Our DFT code, HSE06 single point with band energies (32 atoms, 18 k-points, bands at 1 k-point): 2.2 min on 16 vCPUs (Intel Xeon).", "Our DFT code, r²SCAN single point with band energies (32 atoms, 72 k-points, bands at 4 k-points): 41 s on 4 vCPUs (Intel Xeon Platinum 8488C).", "Our DFT code, r²SCAN DFPT Γ-point phonons, permittivity and Born charges with their ground state (32 atoms, 32 k-points, further k-points of its own for the field's response): 40 s on 16 vCPUs (AMD EPYC).", "pydefect, finite-size charge corrections, 29 runs: 2 to 3 s each on 4 vCPUs (AMD EPYC), summing to 61 s.", "Its runs, timed or not, include those on the perfect crystal, and any on an element, but not those behind its hull of competing phases."]}}